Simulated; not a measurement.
{"formula": "Mg3Zn2In2", "space_group": "C2/m", "property": "orbital make-up of the electronic states", "method": {"name": "r²SCAN, with Löwdin's projections of the states", "program": "our DFT code", "known_error": "In our tests on 61 crystals, our DFT code and VASP agreed within 0.05 eV on a centre and 1 point on a share nine times in ten, but another choice of orbitals often changes a share by 10 to 60% of itself, and typically moves a centre by 0.1 eV, or by 0.3 for an early metal's d and 0.7 for a metal's p."}, "notes": ["Our DFT code projects the states on free atoms' orbitals, made orthogonal by Löwdin's method, and our own script averages over energy, so counts and shares are approximate.", "A shell's centre is the mean energy of the middle 80% of its filled states, over all its element's atoms, and its marks are the means around their 10% and 90% points. Its count includes its share of the bonds, so a formally empty shell has one too.", "In our tests against measurement (in arXiv:1505.05245 and arXiv:2007.11150), r²SCAN put the d states of Zn and Cd 1.6 to 3.2 eV too high.", "Energies are from the Fermi level, and states are counted down to −17 eV. A shell may have gaps between its marks, so its centre is a mean and needn't be a level. Weight in a distant band can pull a mark far out, and the centre too.", "Densities of states are of both spins, and are converged to about 5%, except beside narrow peaks and in dips. Those at the Fermi level are averaged over about 0.1 eV, so beside a steep edge they take in its tail.", "These states are calculated without spin–orbit coupling, which would split In 5p."], "caution": "Some of these results are doubtful; see the notes after them.", "values": {"filled_shells": {"Zn 3d": {"electrons_per_atom": 10.0, "centre_eV": -7.7, "lower_mark_eV": -8.0, "upper_mark_eV": -7.4}, "In 5s": {"electrons_per_atom": 1.6, "centre_eV": -5.48, "lower_mark_eV": -8.4, "upper_mark_eV": -1.6}, "In 5p": {"electrons_per_atom": 3.1, "centre_eV": -2.9, "lower_mark_eV": -6.5, "upper_mark_eV": -0.6}}, "states_at_the_fermi_level_per_eV_per_atom": 0.31, "mean_states_per_eV_per_atom_in_ranges_from_the_fermi_level": {"−1.5 to 0 eV": 0.35, "−0.3 to 0 eV": 0.32, "0 to 0.3 eV": 0.32, "0 to 1.5 eV": 0.34}, "shares_at_the_fermi_level_percent": {"In 5p": 41, "In 5s": 8, "Zn 3d": 1, "the rest": 50}, "states_at_the_fermi_level_per_eV_per_atom_of_its_element": {"Zn 3d": 0.006, "In 5s": 0.085, "In 5p": 0.45}}, "structure": {"cell": {"a": 9.714, "b": 4.397, "c": 7.572, "beta": 115.6}, "sites": [["Mg", "2a", 0, 0, 0], ["Mg", "4i", 0.4864, 0, 0.2892], ["Zn", "4i", 0.223, 0, 0.3971], ["In", "4i", 0.2466, 0, 0.8221]], "relaxed_in": "r²SCAN", "starting_structure": "a calculated one from the Alexandria database"}, "ground_state": {"method": "r²SCAN", "program": "our DFT code", "energy_above_hull_meV_per_atom": 98, "magnetic_order": "none"}, "notes_on_the_results": {"notes": ["Within 1.5 eV of the Fermi level the density of states, per eV and atom and averaged over about 0.1 eV, is highest (0.42) at the upper end of that range. Within 1.5 eV of the Fermi level it is lowest (0.30) at +0.50 eV.", "The rest of the states lies in shells that aren't named, such as most elements' outer s, or in no orbital, as between the atoms. At the Fermi level it is so large that the named shells are a poor description. Most metals' empty p shells aren't projected on, so their neighbours' counts and shares take in part of that weight."]}, "run_times": {"this_property": ["Our DFT code, r²SCAN single point with density of states (7 atoms, 10×10×10 k-mesh, 18×18×18 k-mesh for the density of states): 36 s on 16 vCPUs (AMD EPYC)."]}}